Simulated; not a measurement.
{"formula": "Cu3TaTeSe2S", "space_group": "Cm", "property": "second-order optical susceptibility", "method": {"name": "r²SCAN perturbation theory to third order, for the electrons at low frequency with the ions held", "program": "The DFT code, with our own scripts for the figures over directions", "known_error": "In our tests on 17 crystals with gaps over 1.5 eV in r²SCAN, a main entry was typically 15% from the one measured with infrared light and at worst 3 times it, in NaNO₂, and small entries were far rougher."}, "notes": ["The response has local fields but no excitons, and keeps r²SCAN's own gap, which is about 1.6 eV on its k-mesh, though a mesh can miss the band edges.", "d is half of χ⁽²⁾, in Voigt's notation with x along a, y along b and z normal to both. Symmetry, and Kleinman's at low frequency, gives the entries that aren't listed, and all change sign in the inverted crystal.", "A powder's d is Kurtz and Perry's root mean square over orientations, which ignores phase matching. The largest d is a size, without its sign.", "Copper's filled 3d levels lie too high in r²SCAN, which often makes the gap far too narrow, so the electrons' response may be several times too large.", "The values leave out spin–orbit coupling.", "The remaining notes are on the crystal's structure and ground state.", "r²SCAN puts Cu's and Ag's filled d levels too high, so such a compound's gap is typically 0.6 to 1.1 eV too narrow, and can close."], "values": {"powder_d_pm_per_V": 11.7, "largest_d_with_pump_and_harmonic_polarised_alike_pm_per_V": 18.3, "light_polarised_for_that_d": "at θ = 51° from z and φ = 0° from x", "d_pm_per_V": {"d31": -12.5, "d32": 10.1, "d12": 9.32, "d13": -5.55, "d33": 3.41, "d11": 0.28}, "refractive_indices_for_light_polarised": {"at θ = 57° from z and φ = 180° from x": 2.591, "along b": 2.618, "at θ = 33° from z and φ = 0° from x": 2.661}, "miller_ratio_pm_per_V": 0.057}, "structure": {"cell": {"a": 8.033, "b": 8.074, "c": 5.712, "beta": 92.48}, "sites": [["Cu", "2a", 0, 0, 0], ["Cu", "4b", 0.2443, 0.2432, 0.4933], ["Ta", "2a", 0.992, 0, 0.4983], ["Te", "2a", 0.7204, 0, 0.2189], ["Se", "4b", 0.4995, 0.2533, 0.7441], ["S", "2a", 0.2235, 0, 0.2729]], "relaxed_in": "r²SCAN", "starting_structure": "a calculated one from the Materials Project"}, "ground_state": {"method": "r²SCAN", "program": "dft", "energy_above_hull_meV_per_atom": 0, "magnetic_order": "none"}, "notes_on_the_results": {"notes": ["Miller's ratio is the powder's d over the cube of the mean linear susceptibility. The run bounds its own numerical error at 0.05 pm/V in an entry of d."]}, "run_times": {"this_property": ["r²SCAN DFPT Raman tensors and χ⁽²⁾ with their ground state (8 atoms, 4×4×4 k-mesh, 6×6×6 k-mesh for the density and further k-points of its own for the field's response): 3.1 min on 16 vCPUs (AMD EPYC)."]}}